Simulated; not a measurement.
{"formula": "AgCu4F8", "space_group": "C2/m", "property": "Bader charges", "method": {"name": "r²SCAN+U (U = 3 eV on Cu), with Bader's analysis of the density", "program": "our DFT code", "known_error": "In our tests on over 100 crystals, our DFT code's and VASP's mean charges of an element differed by 0.01 e in the median, and by about 0.3 e at most, in perchlorates, where our DFT code's match a calculation with all the electrons."}, "notes": ["Sites are numbered by element in the order of the structure's list, and are given only where an element's atoms differ by 0.05 e or more.", "A Bader charge is not an oxidation state: in a salt it's usually smaller, and in an alloy it also counts how the atoms share the space.", "Our own script averages the atoms' charges, and gives any maximum of the density on a bond between two like atoms of a non-metal or metalloid to those atoms.", "Electrons between the atoms, as in an electride, count as an atom's unless the density has a maximum there.", "The remaining notes are on the crystal's structure and ground state.", "r²SCAN+U can choose the wrong magnetic order, or give one to a crystal that really has none."], "caution": "The crystal's structure or ground state is in some doubt; see the notes after the results.", "structure": {"cell": {"a": 11.101, "b": 5.937, "c": 7.5, "beta": 129.83}, "sites": [["Ag", "2a", 0, 0, 0], ["Cu", "4h", 0, 0.2519, 0.5], ["Cu", "4i", 0.2695, 0, 0.0077], ["F", "4i", 0.0116, 0, 0.3414], ["F", "4i", 0.4857, 0, 0.6576], ["F", "8j", 0.2332, 0.2408, 0.1577]], "relaxed_in": "r²SCAN+U (U = 3 eV on Cu)", "starting_structure": "a calculated one from the Alexandria database"}, "values": {"mean_charges_e": {"Ag": 0.82, "Cu": 1.26, "F": -0.73}, "charges_of_unlike_sites_e": {"Cu1": 1.32, "Cu2": 1.21}, "mean_basin_volumes_Å3": {"Ag": 21.6, "Cu": 10.1, "F": 14.2}}, "ground_state": {"method": "r²SCAN+U", "program": "our DFT code", "energy_above_hull_meV_per_atom": 146, "magnetic_order": "ferromagnetic", "kind_of_order_is_decided_in_this_method": false}, "notes_on_the_results": {"notes": ["The basins leave out 7% of the cell, where the density is under 0.001 electrons per bohr³.", "The remaining notes are on the crystal's structure and ground state.", "The magnetic order is undecided, since the lowest states are too close to rank with confidence.", "The ground state's Fermi level lies less than 0.1 eV above a gap of about 1.8 eV, with 1 electron between them for every 13 atoms.", "The crystal comes out as a metal with its U, which suits insulators: a U favours moments, and an order of charges or orbitals that would open a gap can be missed."]}, "run_times": {"this_property": ["Our DFT code, r²SCAN+U single point with Bader charges (13 atoms, 576 k-points, spin-polarised): 75 s on 16 vCPUs (AMD EPYC)."]}}